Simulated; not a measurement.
{"formula": "Sc4CoIr2Zn", "space_group": "R-3m", "property": "altermagnetism and spin splitting", "method": {"name": "r²SCAN", "program": "dft", "known_error": "Its classing of a given order agreed with a second analysis for all 137 antiferromagnets in our tests, so it is as sure as the calculated order and structure."}, "notes": ["The values leave out spin–orbit coupling.", "The remaining notes are on the crystal's structure and ground state.", "r²SCAN puts the magnetic metals Cr, Fe and Co too low in energy beside many of their compounds, so one that has been made can seem unstable, most of all where that element is among its competing phases.", "r²SCAN can give a metal moments that are too large, or that the real one lacks, and can choose the wrong order."], "structure": {"cell": {"a": 4.559, "c": 22.362}, "sites": [["Sc", "6c", 0, 0, 0.1221], ["Sc", "6c", 0, 0, 0.3726], ["Co", "3a", 0, 0, 0], ["Ir", "6c", 0, 0, 0.2493], ["Zn", "3b", 0, 0, 0.5]], "relaxed_in": "r²SCAN", "starting_structure": "a calculated one from the Alexandria database"}, "values": {"is_altermagnet": false, "largest_spin_moment_within_a_sphere_μB": 1.43}, "ground_state": {"method": "r²SCAN", "program": "dft", "energy_above_hull_meV_per_atom": 8, "magnetic_order": "antiferromagnetic"}, "notes_on_the_results": {"notes": ["In the calculated order, spins are parallel out to 4.56 Å, and opposed in half of the Co–Co pairs at 7.90 Å and in half at 9.12 Å. The real crystal's pattern can be another.", "It isn't an altermagnet, since a translation takes one spin's atoms to the other's, which makes the two spins' bands the same at every k-point. None of the orders that were searched is one."]}}